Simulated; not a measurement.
{"property": "migration barrier of a dopant or an impurity", "host": "Cu2O", "host_structure": "cuprite", "guest": "Sn", "defect": "interstitial Sn", "charge": 2, "unpaired_electrons": 0, "choice_of_charge": "A rough first look in r²SCAN tried the charges +4, +2 and 0, and set aside +4, for which it had no lowest form that held its carriers. This one was taken as the lowest of the rest over part of the gap. It needn't be the stable one at a given Fermi level.", "definition": "The highest point of the lowest path that was found on which the guest can travel without end in at least one direction, counted from the defect's lowest form (a form is a relaxed local minimum), at a fixed charge and spin. As for diffusion in equilibrium, the path needn't pass through that form, though a guest that starts there has to get out of it first. The guest may take a host atom's site while that atom stays beside it (within 3.3 Å for the lowest form, unless the path has a lower one, and about 4.7 Å on the way, or 0.3 Å more in the larger cell). It leaves out the energy to form the defect, and any trapping at others.", "method": "Plane-wave PAW DFT in our DFT code, on the host's r²SCAN lattice, with the supercell fixed and all atoms free. Forms were relaxed from many starts and joined by climbing-image elastic bands, in r²SCAN at 420 eV, in 96 sites with one mean-value k-point. The search then went on from its low forms and hops in 192 sites with one mean-value k-point. In all it took 68 relaxations and 61 bands in r²SCAN. r²SCAN's barrier is from single points on the deciding structures, at 520 eV with 2×2×2 k-points. HSE06's adds to each of those the change from r²SCAN to HSE06 in the 96-site cell, where both relaxed the forms and the bands. HSE06 had no search of its own. The barrier has no spin polarisation. Single points at 420 eV, with the searches' k-points, then tested the lowest form and the highest saddle against r²SCAN's triplet and, if that lay under 2.5 eV above, against a start with opposite spins. Warnings about magnetism can come from those. A charged cell has a uniform background, and no correction, which would nearly cancel in a barrier. There is no zero-point, thermal, spin–orbit or added dispersion term.", "known_errors": "Against measured barriers of interstitials, r²SCAN missed 13 in covalent semiconductors, mostly silicon, by 0.11 eV on average (at worst 0.75 too low); 5 of H, Li and He in TiO₂, SnO₂ and In₂O₃ by 0.42 eV on average (at worst 1.15 too low); and 10 loosely measured ones, most in nitrides, by 0.43 eV on average (at worst 1.15 too low). HSE06 did about as well. None was of a halogen or in HfO₂, ZrO₂ or Al₂O₃, and a measured barrier can include trapping or be along a harder direction. The search can miss a lower form or path. A second one, with other random starts and twice the effort, moved 3 of 97 barriers by over 0.1 eV. VASP, on the same structures, came within 0.02 eV of 18 r²SCAN barriers of closed-shell defects in hosts with a gap, on average, and 0.11 at worst.", "migration_barrier_eV": {"r2SCAN": 0.5, "HSE06": 0.46}, "r2SCAN_barrier_is_for_travel": "in all three dimensions", "directions": {"about": "These are r²SCAN's as relaxed, and those by extent count from form A. Directions and planes are in the conventional cell, and stand for their equivalents, which together may span more dimensions than one path does. All but the lowest had a lighter search, and so are upper bounds.", "r2SCAN_barriers_by_extent_of_travel_eV": {"in all three dimensions": 0.48}, "if_it_never_rests_on_a_host_site": {"r2SCAN_barrier_eV": 0.13, "from_a_form_whose_r2SCAN_energy_is_eV": 0.47, "which_is": "Sn between the sites. Nearest to the guest are 4 O at 2.51 to 2.52 Å, 2 Cu at 2.52 Å and 4 Cu at 2.73 to 2.74 Å."}}, "path": {"about": "Structures and energies here are r²SCAN's as relaxed, before the final single points, and energies count from form A. A letter stands for all of a form's copies by symmetry, and a hop may be taken either way. Up to five of the lowest forms are listed, with those on the path. Other atoms than those named may lie well off their sites.", "forms": {"A": {"r2SCAN_energy_eV": 0.0, "is": "Sn 0.5 Å from a site of Cu, with a displaced Cu atom 2.6 Å from it. Nearest to the guest are 1 O at 2.13 Å, 1 Cu at 2.56 Å and 1 O at 2.65 Å."}, "B": {"r2SCAN_energy_eV": 0.47, "is": "Sn between the sites. Nearest to the guest are 4 O at 2.51 to 2.52 Å, 2 Cu at 2.52 Å and 4 Cu at 2.73 to 2.74 Å."}, "C": {"r2SCAN_energy_eV": 0.6, "is": "Sn between the sites. Nearest to the guest are 2 O at 2.33 Å and 6 Cu at 2.58 to 2.61 Å."}, "D": {"r2SCAN_energy_eV": 0.74, "is": "Sn 0.8 Å from a site of Cu, with a displaced Cu atom 2.5 Å from it. Nearest to the guest are 1 O at 2.02 Å."}}, "hops": [{"hop": 1, "between": ["A", "A"], "largest_moves": "Cu by 2.8 Å and Sn by 0.9 Å", "r2SCAN_energies_along_it_eV": [0.0, 0.05, 0.22, 0.33, 0.25, 0.1, 0.05, 0.0]}, {"hop": 2, "between": ["A", "A"], "largest_moves": "Sn by 2.2 Å, Cu by 1.9 Å and Cu by 1.9 Å", "r2SCAN_energies_along_it_eV": [0.0, 0.04, 0.18, 0.36, 0.48, 0.48, 0.37, 0.16, 0.04, 0.0], "is_the_highest": true}], "a_sequence_of_hops_that_repeats": [1, 2], "at_the_highest_saddle": "Nearest to the guest are 1 O at 2.32 Å, 6 Cu at 2.51 to 2.80 Å and 3 O at 2.52 to 2.64 Å."}, "r2SCAN_as_relaxed_by_sites_in_the_supercell_eV": {"96": 0.53, "192": 0.48, "96, for the larger cell's form and saddle": 0.63}, "structures": {"about": "The cells are the host's r²SCAN ones. The atoms are those within 4.5 Å of the guest, in Å from it, as r²SCAN relaxed them. The saddle needn't lie beside the lowest form.", "space_group": "Pn-3m (224)", "conventional_cell_ang": [[4.246, 0.0, 0.0], [0.0, 4.246, 0.0], [0.0, 0.0, 4.246]], "supercell_ang": [[8.491, 8.491, 8.491], [-8.491, 8.491, -8.491], [-8.491, 8.491, 8.491]], "lowest_form": ["Sn 0.00 0.00 0.00", "O 1.41 0.72 -1.42", "Cu 0.07 -2.56 -0.06", "O -1.25 -1.98 1.24", "Cu 0.11 1.77 2.09", "Cu -2.09 1.77 -0.11", "Cu 2.21 -0.49 1.97", "Cu -1.98 -0.48 -2.20", "Cu 2.44 1.75 -0.29", "Cu 0.29 1.76 -2.45", "O -0.94 2.79 0.94", "Cu -2.17 -0.69 2.16", "O 1.12 0.55 3.05", "O -3.07 0.55 -1.12", "Cu 2.40 -0.47 -2.40", "Cu 0.24 -2.71 -2.50", "Cu 2.50 -2.72 -0.25", "Cu -2.39 -2.85 0.09", "Cu -0.09 -2.86 2.39", "O -0.91 -1.50 -3.29", "O 3.30 -1.51 0.90", "Cu 0.11 3.86 -0.12", "O 1.21 -3.73 -1.21", "Cu 0.10 -0.53 4.15", "Cu -4.16 -0.53 -0.10", "O -3.08 0.61 3.07", "O 3.33 2.73 0.97", "O -0.98 2.74 -3.33", "Cu 0.11 -0.47 -4.42", "Cu 4.42 -0.47 -0.12"], "highest_saddle": ["Sn 0.00 0.00 0.00", "O 2.07 -0.02 -1.05", "Cu 1.61 1.93 0.04", "O -0.08 2.26 1.12", "Cu -1.83 -1.77 0.00", "O -0.25 -2.35 1.08", "O -2.41 -0.18 -1.06", "Cu 0.92 -1.34 2.17", "Cu -1.40 1.00 -2.14", "Cu 1.13 -1.17 -2.22", "Cu -1.23 1.23 2.20", "Cu 3.17 -1.09 -0.04", "Cu -1.17 3.29 0.06", "Cu 0.86 -3.39 0.05", "Cu -3.44 0.94 -0.03", "O 1.99 -0.03 2.98", "O -0.14 2.08 -2.97", "O -0.16 -2.22 -3.05", "O -2.27 -0.06 3.02", "Cu 3.11 1.11 2.04", "Cu 3.09 1.13 -2.06", "Cu 1.00 3.23 -2.07", "Cu 0.97 3.30 2.20", "Cu -1.27 -3.33 -2.06", "Cu -3.39 -1.18 2.06", "Cu -1.29 -3.39 2.18", "Cu -3.46 -1.20 -2.16", "Cu 0.88 1.05 -4.11", "Cu 0.96 0.99 4.12", "Cu -1.22 -1.08 4.14", "Cu -1.19 -1.15 -4.14"]}, "warnings_in_any_run_including_those_set_aside": {"cutoff_below_recommended": "The cutoff of 420 eV is below the recommended 500 eV.", "neb_end_point": "The first end point is at least 0.121 eV higher than another geometry on the same side of the energy maximum, so the barrier from this end point is underestimated.", "barrier_in_doubt": "The path is highest at an end point, so it has no barrier, to the accuracy of force_tolerance.", "lost_moment": "An atom or the cell lost its initial magnetic moment.", "no_starting_moments": "The calculation may have missed a lower-energy magnetic state."}, "run_times": ["a first look at one charge, with several r²SCAN relaxations side by side, in our DFT code (97 atoms): 385 s on 16 vCPUs (AMD EPYC).", "a stretch of the search, which is many r²SCAN relaxations and elastic bands, in our DFT code, 5 runs (97 to 193 atoms): 1,716 to 7,123 s each on 16 vCPUs (AMD EPYC).", "r²SCAN single point, in our DFT code, 2 runs (97 atoms): 24 to 37 s each on 16 vCPUs (AMD EPYC).", "r²SCAN single point, at the higher cutoff and on the finer mesh, in our DFT code, 5 runs (193 atoms): 266 to 405 s each on 16 vCPUs (AMD EPYC).", "relaxations in r²SCAN and then in HSE06, in our DFT code (97 atoms): 152 s on 16 vCPUs (AMD EPYC).", "elastic bands in r²SCAN and then in HSE06, with their ends' relaxations, in our DFT code, 4 runs (97 atoms): 1,106 to 2,248 s each on 16 vCPUs (AMD EPYC).", "HSE06 single point, in our DFT code (97 atoms): 124 s on 16 vCPUs (AMD EPYC).", "r²SCAN single points that test a closed shell against spin-polarised states, in our DFT code (193 atoms): 1,122 s on 16 vCPUs (Intel Xeon).", "r²SCAN and HSE06 single points that test a closed shell against spin-polarised states, in our DFT code, 2 runs (97 atoms): 726 to 856 s each on 16 vCPUs (AMD EPYC)."]}